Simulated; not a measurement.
{"formula": "C16H20Mo6N6O22Zn", "space_group": "P-1", "property": "effective masses", "method": {"name": "r²SCAN+rVV10 without spin–orbit coupling or phonons, as the bare bands' conductivity masses, averaged over each edge's carriers at 300 K", "program": "The DFT code and BoltzTraP2 26.3.1", "known_error": "We have no test on bands as narrow as its holes', whose masses depend strongly on the functional, and whose real carriers often hop as small polarons, while in our tests the electrons' masses of 12 semiconductors were 8% off HSE06's."}, "notes": ["A carrier's mass is the harmonic mean over directions.", "The distance to the next band is the least at one k-point, among the states within 0.1 eV of the edge.", "A density-of-states mass gives the effective density of states at 300 K, and can lie under the conductivity mass where a band isn't parabolic.", "Values are capped at 50 mₑ. A heavier mass is only rough, and the interpolation's noise can make it far too light.", "Coordinates of k are in the reciprocal axes of the conventional cell.", "The remaining notes are on the crystal's structure and ground state.", "The gap in r²SCAN+rVV10 is typically 20 to 30% too narrow, by our tests."], "structure": {"cell": {"a": 7.606, "b": 9.981, "c": 10.202, "alpha": 106.76, "beta": 92.32, "gamma": 99.19}, "sites": [["Zn", "1a", 0, 0, 0], ["Mo", "2i", 0.0065, 0.9044, 0.6189], ["Mo", "2i", 0.3044, 0.1958, 0.6414], ["Mo", "2i", 0.4913, 0.0727, 0.3574], ["C", "2i", 0.1618, 0.7152, 0.8838], ["C", "2i", 0.1693, 0.6079, 0.3], ["C", "2i", 0.1862, 0.6398, 0.0665], ["C", "2i", 0.2155, 0.5393, 0.3918], ["C", "2i", 0.2212, 0.6096, 0.929], ["C", "2i", 0.2253, 0.5693, 0.1672], ["C", "2i", 0.3248, 0.4596, 0.1319], ["C", "2i", 0.3704, 0.3968, 0.2286], ["O", "2i", -0.0015, 0.7278, 0.5933], ["O", "2i", 0.0133, 0.0267, 0.2057], ["O", "2i", 0.0475, 0.1272, 0.5944], ["O", "2i", 0.2535, 0.96, 0.6197], ["O", "2i", 0.2586, 0.088, 0.4102], ["O", "2i", 0.2648, 0.1055, 0.0171], ["O", "2i", 0.3153, 0.2382, 0.8181], ["O", "2i", 0.3346, 0.3556, 0.6055], ["O", "2i", 0.4253, 0.7531, 0.6263], ["O", "2i", 0.4498, 0.993, 0.1836], ["O", "2i", 0.4814, 0.8736, 0.4046], ["N", "2i", 0.094, 0.8043, 0.9853], ["N", "2i", 0.1082, 0.7565, 0.0943], ["N", "2i", 0.316, 0.4381, 0.355], ["H", "2i", 0.0713, 0.8143, 0.185], ["H", "2i", 0.091, 0.691, 0.3338], ["H", "2i", 0.1637, 0.7301, 0.7833], ["H", "2i", 0.1761, 0.5636, 0.4952], ["H", "2i", 0.2779, 0.5215, 0.8692], ["H", "2i", 0.3048, 0.1364, 0.9389], ["H", "2i", 0.3489, 0.3906, 0.4273], ["H", "2i", 0.3519, 0.0561, 0.0466], ["H", "2i", 0.3663, 0.4218, 0.0295], ["H", "2i", 0.4501, 0.3143, 0.2097]], "relaxed_in": "r²SCAN+rVV10", "starting_structure": "a measured one from the Crystallography Open Database"}, "values": {"electron_mass_mₑ": 2.6, "electron_masses_by_direction_mₑ": {"along a": 0.92, "at 2° from c": 20, "normal to the ac plane": "over 50"}, "electron_mass_within_layers_mₑ": 1.8, "electron_density_of_states_mass_mₑ": 5.8, "effective_density_of_conduction_states_at_300_K_per_cm3": 3.5e+20, "conduction_bottom_at": "zone-boundary point k = (0.5, 0, −0.5)", "distance_to_the_next_conduction_band_eV": 0.0, "hole_mass_mₑ": 25, "hole_masses_by_direction_mₑ": {"at 4° from a": 10, "at 18° from b": "over 50", "at 15° from the normal to the ab plane": "over 50"}, "hole_mass_within_layers_mₑ": 19, "hole_density_of_states_mass_mₑ": 12, "effective_density_of_valence_states_at_300_K_per_cm3": 1.1e+21, "valence_top_at": "zone-boundary point k = (0.5, −0.5, 0.5)", "distance_to_the_next_valence_band_eV": 0.03}, "ground_state": {"method": "r²SCAN+rVV10", "program": "dft", "energy_above_hull_meV_per_atom": 155, "magnetic_order": "none"}, "notes_on_the_results": {"notes": ["Electrons, whose edge lies at the zone-boundary point k = (0.5, 0, −0.5): 0.92 mₑ along a, 20.1 at 2° from c and 1100 normal to the ac plane, with a harmonic mean of 2.65. Within the layers the mass runs from 0.92 mₑ along a to 20.1 at 2° from c, with a harmonic mean of 1.77. Their density-of-states mass, with all bands and valleys, is 5.79 mₑ. At the edge's own wavevector, the next band lies 0.07 eV higher. Among the states within 0.1 eV of the edge, that vertical distance falls to zero.", "The valence band comes within 0.02 eV of its top at the zone-boundary point k = (0.5, 0, −0.5) too.", "Holes, whose edge lies at the zone-boundary point k = (0.5, −0.5, 0.5): 10.5 mₑ at 4° from a, 65 at 18° from b and 120 at 15° from the normal to the ab plane, with a harmonic mean of 25.2. Within the layers the mass runs from 10.5 mₑ at 4° from a to 99 at 2° from c, with a harmonic mean of 18.9, or 17.3 with the heavier counted as 50. Their band comes within 0.02 eV of that edge at the zone-boundary point k = (0.5, 0, −0.5), where the gap counts as direct. Their density-of-states mass, with all bands and valleys, is 12.1 mₑ. At the edge's own wavevector, the next band lies 0.23 eV lower. Among the states within 0.1 eV of the edge, that vertical distance falls to about 0.03 eV."]}, "run_times": {"this_property": ["r²SCAN+rVV10 single point with band energies, 6 runs (71 atoms, 18 k-points): from 13 s (bands at 1 k-point) to 1.7 min (bands at 320 k-points) on 16 vCPUs (AMD EPYC), summing to 6.4 min.", "BoltzTraP2, band interpolation and Boltzmann transport (71 atoms, 9 bands, 559 irreducible k-points): 7 s on 4 vCPUs (AMD EPYC).", "Together these used 1.7 vCPU-hours."]}}